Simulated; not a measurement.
{"formula": "CdCr2O4", "space_group": "Fd-3m", "property": "the optical frequencies, with the atoms that move in each", "method": {"name": "lattice dynamics at Γ, starting from the crystal as relaxed in r²SCANh", "program": "our DFT code", "run_in": "r²SCANh", "as_run": ["Our DFT code calculated the vibrations at Γ from displacements in r²SCANh, for the relaxed crystal, in its magnetic order and averaged over that order's domains. The force constants come from a coarser k-mesh than usual, on which soft polar vibrations come out too soft."], "in_general": "The harmonic frequencies at the zone centre of the primitive cell are calculated in the ground state's own method and magnetic order, for a metal or an insulator. They leave out the longitudinal shift, anharmonicity and the rest of the zone, so they can't show that a crystal is stable. Against 15 or more crystals' measurements, r²SCAN's and HSE06's highest frequency was typically 2 or 3% off, more if soft. Our DFT code gives the force constants, or VASP the forces on displaced atoms, from which our own scripts take them. The scripts impose the crystal's symmetry and the acoustic sum rule, and find the modes."}, "notes": ["Our DFT code calculated the vibrations at Γ from displacements in r²SCANh, for the relaxed crystal, in its magnetic order and averaged over that order's domains. The force constants come from a coarser k-mesh than usual, on which soft polar vibrations come out too soft."], "structure": {"origin_choice": 2, "cell": {"a": 8.591}, "sites": [["Cd", "8a", 0.125, 0.125, 0.125], ["Cr", "16d", 0.5, 0.5, 0.5], ["O", "32e", 0.2685, 0.2685, 0.2685]], "relaxed_in": "r²SCANh", "starting_structure": "a measured one from the Crystallography Open Database"}, "values": {"lowest_optical_vibration_at_Γ_in_cm⁻¹": 135, "highest_vibration_at_Γ_without_the_longitudinal_shift_in_cm⁻¹": 708}, "notes_on_the_results": {"notes": ["Optical vibrations at Γ in cm⁻¹, each with the element that has the largest share of its kinetic energy: 135 (×3, 97% Cd), 154 (×3, 52% Cd), 204 (×3, 75% Cr), 313 (×2, 100% Cr), 370 (×3, 85% Cr), 406 (×3, 100% O), 424 (×3, 75% O), 449 (×2, 100% O), 460 (×3, 67% O), 469 (99% Cr), 469 (×2, 100% O), 502 (×3, 98% O), 608 (×3, 99% O), 609 (×3, 84% O), 676 (99% O), 708 (100% O). In a polar crystal these are the transverse frequencies.", "Each element's frequency in cm⁻¹, if one of its atoms moved in every primitive cell, all in step, with the other atoms held, as a root mean square over sites and directions: Cd 164, Cr 340 and O 499. The root mean square of all the frequencies at Γ, with the three acoustic ones as zero, is 423 cm⁻¹."]}, "run_times": {"this_calculation": ["Our DFT code, r²SCANh finite-difference Γ-point phonons with their ground state (28 atoms, 18 k-points, spin-polarised): 59 min on 32 vCPUs (Intel Xeon)."]}}